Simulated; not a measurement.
{"formula": "Ag2SO4", "space_group": "Fddd", "property": "relaxed structure and ground state", "method": {"name": "RPBE", "program": "dft", "in_general": "The crystal is relaxed with density functional theory in a plane-wave PAW code, using RPBE, a GGA functional, with spin. DFT starts from a learned potential's guess (PET-MAD or PET-OMat) where that lies near the starting structure, and from the starting structure too where the guess goes far. A few collinear magnetic orders are tried wherever a moment survives, and the relaxation keeps the starting symmetry unless such an order lowers it. All this is at 0 K, for perfectly ordered crystals, without zero-point energy, spin–orbit coupling, a Hubbard U or long-range dispersion forces."}, "structure": {"origin_choice": 2, "cell": {"a": 5.592, "b": 11.873, "c": 15.579}, "sites": [["Ag", "16g", 0.375, 0.375, 0.1746], ["S", "8a", 0.125, 0.125, 0.125], ["O", "32h", 0.0294, 0.3033, 0.4325]], "relaxed_in": "RPBE", "starting_structure": "a measured one from the Crystallography Open Database", "before_relaxation": {"space_group": "Fddd", "origin_choice": 2, "cell": {"a": 5.796, "b": 10.224, "c": 12.667}, "sites": [["Ag", "16f", 0.125, 0.4437, 0.125], ["S", "8a", 0.125, 0.125, 0.125], ["O", "32h", 0.0192, 0.2888, 0.4429]]}}, "values": {"volume_Å3_per_atom": 18.47, "density_g_per_cm3": 4.0, "formation_energy_eV_per_atom": -0.751, "band_gap_eV": 1.74, "least_direct_gap_eV": 1.84, "magnetic_order": "none"}, "measured": ["The calculation began from the structure of COD 1509700 (Brese et al., Journal of Solid State Chemistry, 1990, doi:10.1016/0022-4596(90)90310-T)."], "notes_on_the_results": {"notes": ["Relaxed Ag₂SO₄: space group Fddd, 14 atoms in the primitive cell, 18.47 Å³ per atom, 4.00 g/cm³", "Neighbours: Ag has 2 O at 2.19 Å (173° apart) and 2 Ag at 3.19 Å [2 more O at 3.07 Å]. S has 4 O at 1.51 Å. O has 1 S at 1.51 Å and 1 Ag at 2.19 Å (S–O–Ag 131°).", "The strongest bonds, judged by their lengths, form layers, and the shortest contact between those is Ag–O at 3.07 Å.", "DFT ends in this structure from a learned potential's guess, which lay near the starting structure.", "Formation energy: −0.751 eV per atom, from fcc Ag (space group Fm-3m), orthorhombic S₈ (space group Fddd) and O₂ molecules.", "Magnetism: no moments survive from a start with parallel spins.", "Band gap (RPBE): 1.74 eV, indirect, from a point near k = (0, 0.86, 0) to Γ. The least direct gap is 1.84 eV, at Γ. Here k is in the reciprocal axes of the conventional cell."]}, "run_times": {"this_calculation": ["RPBE single point (14 atoms, 4×4×4 k-mesh, spin-polarised): 29 s on 4 vCPUs (Intel Xeon).", "RPBE relaxation, 2 runs (14 atoms): 12 s (32 k-points, 4 steps) and 62 s (4×4×4 k-mesh, 16 steps) on 4 vCPUs (Intel Xeon).", "RPBE relaxation (14 atoms, 160 k-points, 2 steps): 6 s on 16 vCPUs (AMD EPYC).", "RPBE single point with band energies, 3 runs (14 atoms, 32 k-points): from 9 s (bands at 7 k-points) to 15 s (bands at 59 k-points) on 4 vCPUs (Intel Xeon), summing to 34 s.", "Together these used 11 vCPU-minutes."]}}